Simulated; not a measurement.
{"formula": "Ca2Sn", "space_group": "Pnma", "property": "point defect", "of": {"defect": "In on Sn's site"}, "method": {"name": "DD-RSH-CAM supercell at one k-point, with the atoms held where r²SCAN left them after a search in PBEsol, and corrected for its size", "program": "VASP 6.6.1, with our DFT code for the band gap and the permittivities, our DFT code for the step to the valence-band top, and pydefect 0.10.1 for the correction", "known_error": "Four deep acceptors' levels were 0.4 to 1.2 eV deeper than measured. Any check of this hybrid's levels against measurement, here or in the notes, used r²SCAN's step from the supercell's highest filled level to the valence-band top. None was repeated with the hybrid's own step, which is used here. That step is calculated in our DFT code, and is taken to be the same in VASP."}, "notes": ["Those differ slightly, which adds to the error of any difference between the runs, and can by itself fail a check.", "Charges from +1 to −1 were calculated, in a supercell of 48 atoms whose images lie 12.4 Å apart. There, at one mean-value k-point, away from Γ, VASP relaxed eight defect structures with PBEsol, and then, with r²SCAN, the best at each charge that the defect held. A relaxation stops, often at its first step in the second functional, once it is predicted to gain under 4 meV more in the first or 8 meV in the second, and that gain is counted. One that runs out of steps may have up to 50 meV left. The size correction (after Kumagai and Oba) uses a static permittivity of 22 to 26 by axis, from our DFT code's perturbation theory with r²SCAN. That functional gives this crystal a direct gap of only 0.31 eV, so the permittivity is a rough one, from a coarse k-mesh that avoids the points of high symmetry.", "Only the nearest neighbours are listed, so longer bonds may be left out."], "caution": "Some of these results are doubtful; see the notes after them.", "structure": {"cell": {"a": 7.926, "b": 5.067, "c": 9.532}, "sites": [["Ca", "4c", 0.0216, 0.25, 0.1839], ["Ca", "4c", 0.1574, 0.25, 0.5715], ["Sn", "4c", 0.2508, 0.25, 0.8921]], "relaxed_in": "r²SCAN", "starting_structure": "a calculated one from the Materials Project"}, "values": {"host_band_gap_eV": 0.33, "stable_charges": [0, -1], "transition_levels": [{"charges": "0/-1", "above_valence_band_eV": null, "below_conduction_band_eV": null}]}, "ground_state": {"method": "r²SCAN", "program": "our DFT code", "energy_above_hull_meV_per_atom": 0, "magnetic_order": "none"}, "notes_on_the_results": {"notes": ["VASP then ran DD-RSH-CAM on two of the defect's structures and on the perfect cell, with the atoms held. Those are the states that were stable in r²SCAN or might become so, and the hybrid hasn't tested any other charge. The valence-band top is the perfect cell's highest level, moved by DD-RSH-CAM's own step from its k-point to the true top, and the gap of 0.3 eV is DD-RSH-CAM's by our DFT code. These values leave out spin–orbit coupling, which hardly changes the ground state's gap. The step from the perfect cell's highest filled level to the valence-band top is 0.22 eV, by two DD-RSH-CAM runs in our DFT code on r²SCAN's structures: the perfect supercell at its one k-point, and the crystal's own cell on a k-mesh. Having only one k-point shifts that level, usually downwards through the exact exchange, and counting the step from it cancels that error. DD-RSH-CAM's share of exact exchange falls from 100% at short range to 7% at long range, which is the inverse of the crystal's electronic permittivity, and is half way between at 0.4 Å.", "A carrier that is widely spread in r²SCAN isn't shown to be localised in the hybrid. In so small a cell its exchange with itself and the size correction then make its level too deep, so that isn't settled. In our tests such acceptors came out 0.15 to 0.35 eV deeper than measured.", "As the Fermi level rises through the gap, the defect's charge goes from 0 to −1. (0/−1) isn't settled, and came out 0.12 eV above the valence-band top and 0.20 eV below the conduction-band bottom. No positive state was found to be stable in the gap.", "Counting from the valence-band top, the study from r²SCAN's energies, in HSE06's gap of 0.4 eV, has (0/−1) at 0.09 eV. That puts (0/−1) 0.31 eV below HSE06's conduction-band bottom.", "At a charge of −1, it has 9 Ca at 3.12 to 3.70 Å, where Sn had 9 Ca at 3.14 to 3.69 Å. At a charge of 0, with one unpaired electron, it has 9 Ca at 3.12 to 3.71 Å, where Sn had 9 Ca at 3.14 to 3.69 Å.", "Not every starting structure settled in the search for a distortion that traps a hole at a charge of −1, so a lower state at a charge of 0 may have been missed.", "The remaining notes are on the crystal's structure and ground state.", "In r²SCAN, a gap as narrow as this crystal's is often half the real one, or less."]}, "run_times": {"this_property": ["Our DFT code, r²SCAN DFPT permittivity and Born charges with their ground state (12 atoms, 108 k-points, further k-points of its own for the field's response): 75 s on 16 vCPUs (AMD EPYC).", "Our DFT code, RPA@r²SCAN dielectric matrix at one q-point with its ground state (12 atoms, 2 k-points, 1,597 empty bands, 150 eV screening cutoff): 59 s on 16 vCPUs (AMD EPYC).", "Our DFT code, DD-RSH-CAM single point (12 atoms, 54 k-points): 4.9 min on 16 vCPUs (AMD EPYC).", "Our DFT code, DD-RSH-CAM's screened stand-in single point with band energies (12 atoms, 54 k-points, bands at 3 k-points): 4.3 min on 16 vCPUs (AMD EPYC).", "Our DFT code, r²SCAN single point (12 atoms, 45 k-points): 11 s on 4 vCPUs (AMD EPYC).", "Our DFT code, HSE06 single point with band energies (12 atoms, 54 k-points, bands at 3 k-points): 4.5 min on 16 vCPUs (AMD EPYC).", "Our DFT code, r²SCAN single point with band energies (12 atoms, 54 k-points, bands at 4 k-points): 12 s on 4 vCPUs (AMD EPYC).", "Our DFT code, r²SCAN DFPT permittivity and Born charges with their ground state (12 atoms, 45 k-points): 3.5 min on 16 vCPUs (AMD EPYC).", "Our DFT code, r²SCAN DFPT Γ-point phonons with their ground state (12 atoms, 45 k-points): 17 min on 16 vCPUs (AMD EPYC).", "pydefect, finite-size charge corrections, 8 runs: 2 to 3 s each on 4 vCPUs (AMD EPYC), summing to 17 s.", "Our DFT code, DD-RSH-CAM single point of the perfect supercell for the step to the valence-band top (48 atoms, 1 k-point): 19 s on 16 vCPUs (Intel Xeon).", "Our DFT code, DD-RSH-CAM single point with band edges for the step to the valence-band top (12 atoms, 60 k-points): 20 s on 16 vCPUs (Intel Xeon).", "Its runs, timed or not, include those on the perfect crystal, and the semilocal search for the defect's structures."]}}